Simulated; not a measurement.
{"formula": "Sr2MnNbO6", "space_group": "I4/m", "property": "altermagnetism and spin splitting", "method": {"name": "r²SCAN+U (U = 1.7 eV on Mn)", "program": "dft", "known_error": "Its classing of a given order agreed with a second analysis for all 137 antiferromagnets in our tests, so it is as sure as the calculated order and structure."}, "notes": ["These values belong to the calculated collinear order, which may well not be the real one, and another order would have others.", "The remaining notes are on the crystal's structure and ground state.", "In our tests on oxides, the gap in r²SCAN with a U missed measured ones by 0.5 eV on average, and was about as often too wide as too narrow.", "r²SCAN+U can choose the wrong magnetic order, or give one to a crystal that really has none.", "With a U, an order of the d orbitals can distort a crystal far more than it really does."], "caution": "Some of these results are doubtful; see the notes after them.", "structure": {"cell": {"a": 5.46, "c": 8.385}, "sites": [["Sr", "4d", 0, 0.5, 0.25], ["Mn", "2a", 0, 0, 0], ["Nb", "2b", 0, 0, 0.5], ["O", "4e", 0, 0, 0.2651], ["O", "8h", 0.2053, 0.2864, 0]], "relaxed_in": "r²SCAN+U (U = 1.7 eV on Mn)", "starting_structure": "a calculated one from the Alexandria database"}, "values": {"is_altermagnet": false, "largest_spin_moment_within_a_sphere_μB": 3.3}, "ground_state": {"method": "r²SCAN+U", "program": "dft", "energy_above_hull_meV_per_atom": 0, "magnetic_order": "antiferromagnetic"}, "notes_on_the_results": {"notes": ["In the calculated order, spins are opposed in all of the Mn–Mn pairs at 5.46 Å and in half at 5.70 Å. The real crystal's pattern can be another.", "It isn't an altermagnet, since a translation takes one spin's atoms to the other's, which makes the two spins' bands the same at every k-point. Of the orders that were searched, the best altermagnet lies within 1 meV per Mn of it, which is too close to rank. That compares the best order of each sort on the structure and k-points of the search's rougher runs, and so leaves out what each gains by relaxing.", "The remaining notes are on the crystal's structure and ground state.", "The crystal's relaxation began in space group P2_1/c with 20 atoms in the primitive cell, and ended within 0.03 Å of the higher symmetry of space group I4/m.", "In rougher runs, whose k-points may differ, another magnetic order lies only 0.9 meV per Mn below the one that is given, and has a gap in r²SCAN+U that is about 0.4 eV narrower."]}}